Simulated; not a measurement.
{"material": "amorphous La₀.₇B₀.₃O₁.₅ on GaN", "family": "amorphous insulators on GaN and silicon carbide", "design": {"channel": "GaN", "host": "La", "guest": "B", "share": 0.3, "nitrogen": 0}, "what": "one periodic stack of amorphous La₀.₇B₀.₃O₁.₅ and GaN(0001), with two interfaces", "formula": "Ga120La28B12H18N120O69", "method": "Quenched from the melt with the learned potential PET-MAD, and partly relaxed in r²SCAN with the channel's inner planes held. The barriers use this stack's line-up, HSE06 edges for the channel, and dielectric-dependent PBE0 edges for the vibrating glass. The channel is two mirrored halves, whose backs are capped with hydrogen and face each other across a gap.", "check_against_measurements": {"summary": "Barriers for holes were compared with 18 photoemission values from three groups, mostly of simple oxides on GaN. A change of insulator within one group's values was 0.63 eV off, against 1.03 eV for predicting no change, but among the metal oxides alone it was hardly better than predicting no change. Barriers for electrons failed the same check (1.6 eV off, no better than no change), and oxynitrides, the interface's own dipole and the other properties are unchecked.", "properties": {"barrier for holes": {"bar": "missed, with an error in a change of 0.63 eV, where 0.5 was allowed and predicting no change gives 1.03", "least_change_taken_as_resolved": "0.65 eV"}}, "failed": {"barrier for electrons": "an error in a change of 1.63 eV, against a bar of 0.50 and 1.60 for predicting no change"}}, "known_limit": "Against 12 measured cases on GaN and SiC, ten of this method's conduction edges were within about 0.8 eV, as often high as low. MgO's was about 3 eV too low, and that of an oxide of Al and Ti 1.5 eV too high. So a change in the barrier for electrons between insulators was no better than predicting none.", "caveats": ["By our own rule, a cell is partly crystallised if its cations' strongest Bragg peak is over half a perfect crystal's. Glassy ones have 0.15 to 0.4 of it, and some lie between.", "The hybrid's gaps of these glasses can miss those of real films by about 2 eV either way. Silica's is 9.9 eV against a measured 8.9 (Afanas'ev and Stesmans, 2000), and MgO's barriers on GaN are 2.3 eV for holes and 0.1 for electrons, against a measured 1.2 and 2.8 (Supardan and colleagues, 2019)."], "against_photoemission": "This very pair wasn't compared. In the check's La₂O₃ on GaN, the barrier for holes is 0.97 eV below one group's measured value. This design may miss by another amount.", "quench_ps": 13.8, "partly_crystallised": false, "strongest_bragg_peak_of_the_cations": 0.248, "barriers_ev": {"electrons": 2.734, "holes": 0.113}, "r2scan_gap_at_one_k_point_ev": 1.983, "largest_force_left_ev_angstrom": 1.035, "structure_from_learned_potential": {"lattice_angstrom": [[9.567, 5.524, 0.0], [-9.567, 5.524, 0.0], [0.0, 0.0, 46.474]], "sites_fractional": [["Ga", 0.9999, 0.4974, 0.5947], ["Ga", 0.1656, 0.8351, 0.6044], ["Ga", 0.0066, 0.9988, 0.6023], ["Ga", 0.1717, 0.3301, 0.6033], ["Ga", 0.3346, 0.6631, 0.6043], ["Ga", 0.332, 0.1612, 0.6025], ["Ga", 0.4999, 0.4947, 0.6069], ["Ga", 0.6741, 0.8312, 0.6068], ["Ga", 0.502, 0.9973, 0.5967], ["Ga", 0.6737, 0.3387, 0.6056], ["Ga", 0.834, 0.6648, 0.6032], ["Ga", 0.841, 0.1631, 0.6056], ["N", 0.1679, 0.6677, 0.5905], ["N", 0.3347, 0.9953, 0.5887], ["N", 0.1699, 0.166, 0.5883], ["N", 0.3358, 0.4983, 0.5903], ["N", 0.505, 0.8308, 0.5908], ["N", 0.5031, 0.3292, 0.5913], ["N", 0.6649, 0.6622, 0.5909], ["N", 0.8365, 0.9977, 0.5906], ["N", 0.6725, 0.1674, 0.5927], ["N", 0.8343, 0.4986, 0.588], ["N", 0.9999, 0.8287, 0.5888], ["N", 0.0019, 0.3309, 0.5895], ["Ga", 0.169, 0.6694, 0.5472], ["Ga", 0.332, 0.9997, 0.5467], ["Ga", 0.1668, 0.1665, 0.5471], ["Ga", 0.3342, 0.4993, 0.5483], ["Ga", 0.5013, 0.8312, 0.5476], ["Ga", 0.5004, 0.3336, 0.5486], ["Ga", 0.6657, 0.6658, 0.5487], ["Ga", 0.8333, 0.9988, 0.5484], ["Ga", 0.6695, 0.1691, 0.5479], ["Ga", 0.8315, 0.5004, 0.5463], ["Ga", 0.9996, 0.8324, 0.5474], ["Ga", 0.0005, 0.3308, 0.5468], ["N", 0.0, 0.5, 0.5341], ["N", 0.1667, 0.8333, 0.5341], ["N", 0.0, 0.0, 0.5341], ["N", 0.1667, 0.3333, 0.5341], ["N", 0.3333, 0.6667, 0.5341], ["N", 0.3333, 0.1667, 0.5341], ["N", 0.5, 0.5, 0.5341], ["N", 0.6667, 0.8333, 0.5341], ["N", 0.5, 0.0, 0.5341], ["N", 0.6667, 0.3333, 0.5341], ["N", 0.8333, 0.6667, 0.5341], ["N", 0.8333, 0.1667, 0.5341], ["Ga", 0.0, 0.5, 0.492], ["Ga", 0.1667, 0.8333, 0.492], ["Ga", 0.0, 0.0, 0.492], ["Ga", 0.1667, 0.3333, 0.492], ["Ga", 0.3333, 0.6667, 0.492], ["Ga", 0.3333, 0.1667, 0.492], ["Ga", 0.5, 0.5, 0.492], ["Ga", 0.6667, 0.8333, 0.492], ["Ga", 0.5, 0.0, 0.492], ["Ga", 0.6667, 0.3333, 0.492], ["Ga", 0.8333, 0.6667, 0.492], ["Ga", 0.8333, 0.1667, 0.492], ["N", 0.1667, 0.6667, 0.4782], ["N", 0.3333, 1.0, 0.4782], ["N", 0.1667, 0.1667, 0.4782], ["N", 0.3333, 0.5, 0.4782], ["N", 0.5, 0.8333, 0.4782], ["N", 0.5, 0.3333, 0.4782], ["N", 0.6667, 0.6667, 0.4782], ["N", 0.8333, 1.0, 0.4782], ["N", 0.6667, 0.1667, 0.4782], ["N", 0.8333, 0.5, 0.4782], ["N", 0.0, 0.8333, 0.4782], ["N", 1.0, 0.3333, 0.4782], ["Ga", 0.1667, 0.6667, 0.4361], ["Ga", 0.3333, 1.0, 0.4361], ["Ga", 0.1667, 0.1667, 0.4361], ["Ga", 0.3333, 0.5, 0.4361], ["Ga", 0.5, 0.8333, 0.4361], ["Ga", 0.5, 0.3333, 0.4361], ["Ga", 0.6667, 0.6667, 0.4361], ["Ga", 0.8333, 1.0, 0.4361], ["Ga", 0.6667, 0.1667, 0.4361], ["Ga", 0.8333, 0.5, 0.4361], ["Ga", 0.0, 0.8333, 0.4361], ["Ga", 1.0, 0.3333, 0.4361], ["N", 0.0, 0.5, 0.4223], ["N", 0.1667, 0.8333, 0.4223], ["N", 0.0, 0.0, 0.4223], ["N", 0.1667, 0.3333, 0.4223], ["N", 0.3333, 0.6667, 0.4223], ["N", 0.3333, 0.1667, 0.4223], ["N", 0.5, 0.5, 0.4223], ["N", 0.6667, 0.8333, 0.4223], ["N", 0.5, 0.0, 0.4223], ["N", 0.6667, 0.3333, 0.4223], ["N", 0.8333, 0.6667, 0.4223], ["N", 0.8333, 0.1667, 0.4223], ["Ga", 0.0, 0.5, 0.3802], ["Ga", 0.1667, 0.8333, 0.3802], ["Ga", 0.0, 0.0, 0.3802], ["Ga", 0.1667, 0.3333, 0.3802], ["Ga", 0.3333, 0.6667, 0.3802], ["Ga", 0.3333, 0.1667, 0.3802], ["Ga", 0.5, 0.5, 0.3802], ["Ga", 0.6667, 0.8333, 0.3802], ["Ga", 0.5, 0.0, 0.3802], ["Ga", 0.6667, 0.3333, 0.3802], ["Ga", 0.8333, 0.6667, 0.3802], ["Ga", 0.8333, 0.1667, 0.3802], ["N", 0.1667, 0.6667, 0.3664], ["N", 0.3333, 1.0, 0.3664], ["N", 0.1667, 0.1667, 0.3664], ["N", 0.3333, 0.5, 0.3664], ["N", 0.5, 0.8333, 0.3664], ["N", 0.5, 0.3333, 0.3664], ["N", 0.6667, 0.6667, 0.3664], ["N", 0.8333, 1.0, 0.3664], ["N", 0.6667, 0.1667, 0.3664], ["N", 0.8333, 0.5, 0.3664], ["N", 0.0, 0.8333, 0.3664], ["N", 1.0, 0.3333, 0.3664], ["H", 0.3333, 1.0, 0.3445], ["H", 0.1667, 0.1667, 0.3445], ["H", 0.3333, 0.5, 0.3445], ["H", 0.5, 0.8333, 0.3445], ["H", 0.6667, 0.6667, 0.3445], ["H", 0.6667, 0.1667, 0.3445], ["H", 0.8333, 0.5, 0.3445], ["H", 0.0, 0.8333, 0.3445], ["H", 1.0, 0.3333, 0.3445], ["Ga", 0.9987, 0.5081, 0.9993], ["Ga", 0.1642, 0.8302, 0.0105], ["Ga", 0.9953, 0.9951, 0.9968], ["Ga", 0.1614, 0.3368, 0.9979], ["Ga", 0.336, 0.6772, 0.9991], ["Ga", 0.3289, 0.165, 0.9957], ["Ga", 0.5007, 0.499, 0.997], ["Ga", 0.6689, 0.8363, 0.9981], ["Ga", 0.5062, 0.0041, 0.001], ["Ga", 0.6621, 0.3294, 0.0023], ["Ga", 0.8298, 0.6632, 0.0087], ["Ga", 0.8275, 0.1678, 1.0], ["N", 0.1672, 0.6652, 0.0158], ["N", 0.3325, 0.0003, 0.0128], ["N", 0.1629, 0.166, 0.0111], ["N", 0.3339, 0.5041, 0.0112], ["N", 0.5045, 0.8371, 0.0139], ["N", 0.4929, 0.3299, 0.0127], ["N", 0.6642, 0.6666, 0.0136], ["N", 0.8351, 0.0027, 0.0127], ["N", 0.6652, 0.167, 0.0164], ["N", 0.8287, 0.4969, 0.0154], ["N", 0.9971, 0.8323, 0.015], ["N", 0.9959, 0.3374, 0.0127], ["Ga", 0.1671, 0.6634, 0.0576], ["Ga", 0.337, 0.004, 0.0565], ["Ga", 0.1665, 0.167, 0.0542], ["Ga", 0.3333, 0.5001, 0.0545], ["Ga", 0.5009, 0.8338, 0.0557], ["Ga", 0.4983, 0.3331, 0.0551], ["Ga", 0.6632, 0.6665, 0.0564], ["Ga", 0.8335, 0.0006, 0.055], ["Ga", 0.6673, 0.1666, 0.0571], ["Ga", 0.833, 0.4974, 0.0574], ["Ga", 0.9989, 0.8353, 0.0582], ["Ga", 0.9996, 0.3331, 0.0552], ["N", 0.0, 0.5, 0.0697], ["N", 0.1667, 0.8333, 0.0697], ["N", 0.0, 0.0, 0.0697], ["N", 0.1667, 0.3333, 0.0697], ["N", 0.3333, 0.6667, 0.0697], ["N", 0.3333, 0.1667, 0.0697], ["N", 0.5, 0.5, 0.0697], ["N", 0.6667, 0.8333, 0.0697], ["N", 0.5, 0.0, 0.0697], ["N", 0.6667, 0.3333, 0.0697], ["N", 0.8333, 0.6667, 0.0697], ["N", 0.8333, 0.1667, 0.0697], ["Ga", 0.0, 0.5, 0.1118], ["Ga", 0.1667, 0.8333, 0.1118], ["Ga", 0.0, 0.0, 0.1118], ["Ga", 0.1667, 0.3333, 0.1118], ["Ga", 0.3333, 0.6667, 0.1118], ["Ga", 0.3333, 0.1667, 0.1118], ["Ga", 0.5, 0.5, 0.1118], ["Ga", 0.6667, 0.8333, 0.1118], ["Ga", 0.5, 0.0, 0.1118], ["Ga", 0.6667, 0.3333, 0.1118], ["Ga", 0.8333, 0.6667, 0.1118], ["Ga", 0.8333, 0.1667, 0.1118], ["N", 0.1667, 0.6667, 0.1255], ["N", 0.3333, 1.0, 0.1255], ["N", 0.1667, 0.1667, 0.1255], ["N", 0.3333, 0.5, 0.1255], ["N", 0.5, 0.8333, 0.1255], ["N", 0.5, 0.3333, 0.1255], ["N", 0.6667, 0.6667, 0.1255], ["N", 0.8333, 1.0, 0.1255], ["N", 0.6667, 0.1667, 0.1255], ["N", 0.8333, 0.5, 0.1255], ["N", 0.0, 0.8333, 0.1255], ["N", 1.0, 0.3333, 0.1255], ["Ga", 0.1667, 0.6667, 0.1677], ["Ga", 0.3333, 1.0, 0.1677], ["Ga", 0.1667, 0.1667, 0.1677], ["Ga", 0.3333, 0.5, 0.1677], ["Ga", 0.5, 0.8333, 0.1677], ["Ga", 0.5, 0.3333, 0.1677], ["Ga", 0.6667, 0.6667, 0.1677], ["Ga", 0.8333, 1.0, 0.1677], ["Ga", 0.6667, 0.1667, 0.1677], ["Ga", 0.8333, 0.5, 0.1677], ["Ga", 0.0, 0.8333, 0.1677], ["Ga", 1.0, 0.3333, 0.1677], ["N", 0.0, 0.5, 0.1814], ["N", 0.1667, 0.8333, 0.1814], ["N", 0.0, 0.0, 0.1814], ["N", 0.1667, 0.3333, 0.1814], ["N", 0.3333, 0.6667, 0.1814], ["N", 0.3333, 0.1667, 0.1814], ["N", 0.5, 0.5, 0.1814], ["N", 0.6667, 0.8333, 0.1814], ["N", 0.5, 0.0, 0.1814], ["N", 0.6667, 0.3333, 0.1814], ["N", 0.8333, 0.6667, 0.1814], ["N", 0.8333, 0.1667, 0.1814], ["Ga", 0.0, 0.5, 0.2235], ["Ga", 0.1667, 0.8333, 0.2235], ["Ga", 0.0, 0.0, 0.2235], ["Ga", 0.1667, 0.3333, 0.2235], ["Ga", 0.3333, 0.6667, 0.2235], ["Ga", 0.3333, 0.1667, 0.2235], ["Ga", 0.5, 0.5, 0.2235], ["Ga", 0.6667, 0.8333, 0.2235], ["Ga", 0.5, 0.0, 0.2235], ["Ga", 0.6667, 0.3333, 0.2235], ["Ga", 0.8333, 0.6667, 0.2235], ["Ga", 0.8333, 0.1667, 0.2235], ["N", 0.1667, 0.6667, 0.2373], ["N", 0.3333, 1.0, 0.2373], ["N", 0.1667, 0.1667, 0.2373], ["N", 0.3333, 0.5, 0.2373], ["N", 0.5, 0.8333, 0.2373], ["N", 0.5, 0.3333, 0.2373], ["N", 0.6667, 0.6667, 0.2373], ["N", 0.8333, 1.0, 0.2373], ["N", 0.6667, 0.1667, 0.2373], ["N", 0.8333, 0.5, 0.2373], ["N", 0.0, 0.8333, 0.2373], ["N", 1.0, 0.3333, 0.2373], ["H", 0.3333, 1.0, 0.2593], ["H", 0.1667, 0.1667, 0.2593], ["H", 0.3333, 0.5, 0.2593], ["H", 0.5, 0.8333, 0.2593], ["H", 0.6667, 0.6667, 0.2593], ["H", 0.6667, 0.1667, 0.2593], ["H", 0.8333, 0.5, 0.2593], ["H", 0.0, 0.8333, 0.2593], ["H", 1.0, 0.3333, 0.2593], ["O", 0.3376, 0.3385, 0.8042], ["O", 0.4044, 0.1813, 0.7295], ["La", 0.7758, 0.259, 0.7891], ["O", 0.5288, 0.1025, 0.8049], ["La", 0.1565, 0.9479, 0.7356], ["O", 0.6979, 0.4201, 0.7968], ["O", 0.3376, 0.7263, 0.9613], ["O", 0.9681, 0.9032, 0.8023], ["O", 0.4105, 0.4603, 0.7061], ["O", 0.9045, 0.8099, 0.7223], ["O", 0.3931, 0.8834, 0.9046], ["La", 0.463, 0.2508, 0.7802], ["O", 0.118, 0.1419, 0.849], ["O", 0.5274, 0.0437, 0.9615], ["La", 0.524, 0.328, 0.9249], ["La", 0.8923, 0.1578, 0.8604], ["O", 0.6816, 0.7782, 0.7121], ["La", 0.3349, 0.8793, 0.7948], ["O", 0.8391, 0.6392, 0.6419], ["La", 0.3438, 0.3542, 0.8572], ["O", 0.323, 0.668, 0.643], ["O", 0.9897, 0.9515, 0.9586], ["B", 0.7647, 0.7441, 0.7301], ["O", 0.9211, 0.3983, 0.7413], ["O", 0.5297, 0.8179, 0.78], ["O", 0.1627, 0.0113, 0.6832], ["B", 0.0197, 0.2919, 0.6518], ["O", 0.8692, 0.0966, 0.7121], ["O", 0.3183, 0.4849, 0.7511], ["B", 0.6572, 0.1798, 0.9522], ["O", 0.996, 0.2904, 0.8128], ["B", 0.3553, 0.8464, 0.717], ["La", 0.5023, 0.6024, 0.7871], ["B", 0.1675, 0.9892, 0.6526], ["O", 0.4927, 0.2671, 0.8717], ["O", 0.984, 0.4888, 0.8002], ["La", 0.4915, 0.6639, 0.6743], ["La", 0.6239, 0.9455, 0.924], ["O", 0.6601, 0.9868, 0.8735], ["La", 0.5196, 0.0794, 0.8597], ["O", 0.3156, 0.136, 0.9561], ["La", 0.7804, 0.7274, 0.9282], ["O", 0.2138, 0.779, 0.7106], ["O", 0.7841, 0.1687, 0.961], ["La", 0.2682, 0.8904, 0.9416], ["O", 0.6669, 0.3071, 0.9634], ["O", 0.1526, 0.534, 0.9076], ["O", 0.569, 0.2245, 0.6932], ["B", 0.268, 0.5874, 0.8277], ["O", 0.0198, 0.3931, 0.668], ["O", 0.1423, 0.3437, 0.9584], ["O", 0.3894, 0.9153, 0.7429], ["La", 0.632, 0.7671, 0.8587], ["La", 0.1368, 0.5611, 0.7528], ["B", 0.8379, 0.8782, 0.8113], ["O", 0.7595, 0.265, 0.846], ["O", 0.6227, 0.1863, 0.7409], ["La", 0.7281, 0.4664, 0.8553], ["O", 0.9454, 0.6727, 0.8425], ["O", 0.2866, 0.897, 0.8431], ["O", 0.0388, 0.9825, 0.6402], ["La", 0.1373, 0.6455, 0.6705], ["O", 0.9526, 0.1944, 0.9078], ["O", 0.849, 0.8562, 0.8862], ["La", 0.3818, 0.2689, 0.6796], ["O", 0.6546, 0.1869, 0.921], ["La", 0.0451, 0.9019, 0.8588], ["O", 0.4791, 0.4723, 0.6457], ["La", 0.1015, 0.1528, 0.7951], ["O", 0.861, 0.1018, 0.7632], ["O", 0.8243, 0.9782, 0.8254], ["O", 0.1703, 0.8584, 0.6439], ["La", 0.8882, 0.6538, 0.7902], ["B", 0.0357, 0.4272, 0.8171], ["La", 0.1139, 0.1549, 0.9301], ["O", 0.133, 0.4969, 0.8394], ["O", 0.0623, 0.1146, 0.741], ["B", 0.5298, 0.1915, 0.7215], ["O", 0.6776, 0.8275, 0.9594], ["B", 0.8114, 0.5171, 0.6554], ["O", 0.2972, 0.114, 0.6406], ["La", 0.3524, 0.5546, 0.9318], ["O", 0.2776, 0.6118, 0.7992], ["O", 0.5646, 0.7072, 0.9066], ["La", 0.8159, 0.3004, 0.6989], ["La", 0.9427, 0.3844, 0.9308], ["O", 0.5625, 0.5323, 0.8453], ["O", 0.8884, 0.1758, 0.6445], ["O", 0.1099, 0.7493, 0.7681], ["La", 0.1943, 0.7079, 0.8762], ["O", 0.3727, 0.6456, 0.8471], ["O", 0.1417, 0.3023, 0.6421], ["La", 0.8899, 0.9347, 0.6795], ["O", 0.7092, 0.6623, 0.7537], ["O", 0.4566, 0.8454, 0.7005], ["B", 0.3256, 0.4937, 0.7218], ["O", 0.2503, 0.0515, 0.7814], ["O", 0.3206, 0.3434, 0.9082], ["B", 0.936, 0.1089, 0.7387], ["O", 0.2572, 0.5519, 0.7073], ["O", 0.7328, 0.517, 0.9056], ["O", 0.1199, 0.8453, 0.9029], ["O", 0.729, 0.3838, 0.6435], ["O", 0.7301, 0.7434, 0.8106], ["O", 0.9974, 0.5616, 0.9626], ["La", 0.6249, 0.9408, 0.741], ["O", 0.5212, 0.5022, 0.9577], ["O", 0.8785, 0.528, 0.6807], ["O", 0.6889, 0.8327, 0.6459]]}, "structure_after_r2scan": {"lattice_angstrom": [[9.567, 5.524, 0.0], [-9.567, 5.524, 0.0], [0.0, 0.0, 46.474]], "sites_fractional": [["Ga", 0.9977, 0.492, 0.6009], ["Ga", 0.1645, 0.8364, 0.6053], ["Ga", 0.0051, 0.9994, 0.6025], ["Ga", 0.1714, 0.3311, 0.6037], ["Ga", 0.332, 0.664, 0.6047], ["Ga", 0.3313, 0.1627, 0.603], ["Ga", 0.5001, 0.4968, 0.6073], ["Ga", 0.6734, 0.8314, 0.6068], ["Ga", 0.5006, 0.9969, 0.5976], ["Ga", 0.6718, 0.3406, 0.6062], ["Ga", 0.8371, 0.6651, 0.6029], ["Ga", 0.8381, 0.1613, 0.6055], ["N", 0.1631, 0.6657, 0.5914], ["N", 0.3341, 0.9963, 0.5891], ["N", 0.1691, 0.1671, 0.5884], ["N", 0.3353, 0.4998, 0.5905], ["N", 0.5039, 0.831, 0.5906], ["N", 0.5017, 0.3304, 0.5913], ["N", 0.667, 0.6629, 0.5911], ["N", 0.8352, 0.9976, 0.5903], ["N", 0.6706, 0.1681, 0.593], ["N", 0.8354, 0.4963, 0.5887], ["N", 0.0008, 0.8311, 0.5886], ["N", 0.0006, 0.3289, 0.5894], ["Ga", 0.1664, 0.6674, 0.5484], ["Ga", 0.3318, 0.9995, 0.5471], ["Ga", 0.1666, 0.1669, 0.5474], ["Ga", 0.334, 0.4995, 0.5486], ["Ga", 0.5011, 0.8312, 0.5479], ["Ga", 0.5004, 0.3339, 0.549], ["Ga", 0.6661, 0.6658, 0.549], ["Ga", 0.8334, 0.999, 0.5484], ["Ga", 0.6693, 0.1693, 0.5484], ["Ga", 0.8334, 0.4999, 0.5473], ["Ga", 0.9999, 0.8328, 0.5476], ["Ga", 0.0005, 0.3324, 0.5476], ["N", 0.0, 0.5, 0.5341], ["N", 0.1667, 0.8333, 0.5341], ["N", 0.0, 0.0, 0.5341], ["N", 0.1667, 0.3333, 0.5341], ["N", 0.3333, 0.6667, 0.5341], ["N", 0.3333, 0.1667, 0.5341], ["N", 0.5, 0.5, 0.5341], ["N", 0.6667, 0.8333, 0.5341], ["N", 0.5, 0.0, 0.5341], ["N", 0.6667, 0.3333, 0.5341], ["N", 0.8333, 0.6667, 0.5341], ["N", 0.8333, 0.1667, 0.5341], ["Ga", 0.0, 0.5, 0.492], ["Ga", 0.1667, 0.8333, 0.492], ["Ga", 0.0, 0.0, 0.492], ["Ga", 0.1667, 0.3333, 0.492], ["Ga", 0.3333, 0.6667, 0.492], ["Ga", 0.3333, 0.1667, 0.492], ["Ga", 0.5, 0.5, 0.492], ["Ga", 0.6667, 0.8333, 0.492], ["Ga", 0.5, 0.0, 0.492], ["Ga", 0.6667, 0.3333, 0.492], ["Ga", 0.8333, 0.6667, 0.492], ["Ga", 0.8333, 0.1667, 0.492], ["N", 0.1667, 0.6667, 0.4782], ["N", 0.3333, 1.0, 0.4782], ["N", 0.1667, 0.1667, 0.4782], ["N", 0.3333, 0.5, 0.4782], ["N", 0.5, 0.8333, 0.4782], ["N", 0.5, 0.3333, 0.4782], ["N", 0.6667, 0.6667, 0.4782], ["N", 0.8333, 1.0, 0.4782], ["N", 0.6667, 0.1667, 0.4782], ["N", 0.8333, 0.5, 0.4782], ["N", 0.0, 0.8333, 0.4782], ["N", 1.0, 0.3333, 0.4782], ["Ga", 0.1667, 0.6667, 0.4361], ["Ga", 0.3333, 1.0, 0.4361], ["Ga", 0.1667, 0.1667, 0.4361], ["Ga", 0.3333, 0.5, 0.4361], ["Ga", 0.5, 0.8333, 0.4361], ["Ga", 0.5, 0.3333, 0.4361], ["Ga", 0.6667, 0.6667, 0.4361], ["Ga", 0.8333, 1.0, 0.4361], ["Ga", 0.6667, 0.1667, 0.4361], ["Ga", 0.8333, 0.5, 0.4361], ["Ga", 0.0, 0.8333, 0.4361], ["Ga", 1.0, 0.3333, 0.4361], ["N", 0.0, 0.5, 0.4223], ["N", 0.1667, 0.8333, 0.4223], ["N", 0.0, 0.0, 0.4223], ["N", 0.1667, 0.3333, 0.4223], ["N", 0.3333, 0.6667, 0.4223], ["N", 0.3333, 0.1667, 0.4223], ["N", 0.5, 0.5, 0.4223], ["N", 0.6667, 0.8333, 0.4223], ["N", 0.5, 0.0, 0.4223], ["N", 0.6667, 0.3333, 0.4223], ["N", 0.8333, 0.6667, 0.4223], ["N", 0.8333, 0.1667, 0.4223], ["Ga", 0.0, 0.5, 0.3802], ["Ga", 0.1667, 0.8333, 0.3802], ["Ga", 0.0, 0.0, 0.3802], ["Ga", 0.1667, 0.3333, 0.3802], ["Ga", 0.3333, 0.6667, 0.3802], ["Ga", 0.3333, 0.1667, 0.3802], ["Ga", 0.5, 0.5, 0.3802], ["Ga", 0.6667, 0.8333, 0.3802], ["Ga", 0.5, 0.0, 0.3802], ["Ga", 0.6667, 0.3333, 0.3802], ["Ga", 0.8333, 0.6667, 0.3802], ["Ga", 0.8333, 0.1667, 0.3802], ["N", 0.1667, 0.6667, 0.3664], ["N", 0.3333, 1.0, 0.3664], ["N", 0.1667, 0.1667, 0.3664], ["N", 0.3333, 0.5, 0.3664], ["N", 0.5, 0.8333, 0.3664], ["N", 0.5, 0.3333, 0.3664], ["N", 0.6667, 0.6667, 0.3664], ["N", 0.8333, 1.0, 0.3664], ["N", 0.6667, 0.1667, 0.3664], ["N", 0.8333, 0.5, 0.3664], ["N", 0.0, 0.8333, 0.3664], ["N", 1.0, 0.3333, 0.3664], ["H", 0.3333, 1.0, 0.3445], ["H", 0.1667, 0.1667, 0.3445], ["H", 0.3333, 0.5, 0.3445], ["H", 0.5, 0.8333, 0.3445], ["H", 0.6667, 0.6667, 0.3445], ["H", 0.6667, 0.1667, 0.3445], ["H", 0.8333, 0.5, 0.3445], ["H", 0.0, 0.8333, 0.3445], ["H", 1.0, 0.3333, 0.3445], ["Ga", 0.9986, 0.5083, 0.9992], ["Ga", 0.1642, 0.8297, 0.0091], ["Ga", 0.998, 0.9991, 0.9964], ["Ga", 0.1658, 0.3393, 0.9982], ["Ga", 0.3368, 0.6783, 0.9993], ["Ga", 0.3305, 0.1676, 0.9952], ["Ga", 0.5016, 0.5012, 0.9971], ["Ga", 0.6716, 0.8384, 0.9978], ["Ga", 0.5074, 0.0042, 0.0005], ["Ga", 0.6618, 0.3304, 0.0025], ["Ga", 0.8325, 0.6629, 0.007], ["Ga", 0.829, 0.1716, 0.999], ["N", 0.167, 0.6656, 0.0159], ["N", 0.3331, 0.0007, 0.0125], ["N", 0.1654, 0.1677, 0.0116], ["N", 0.3364, 0.507, 0.0121], ["N", 0.5068, 0.8386, 0.014], ["N", 0.4934, 0.3317, 0.013], ["N", 0.6674, 0.6686, 0.0134], ["N", 0.8373, 0.0066, 0.0125], ["N", 0.666, 0.1679, 0.0163], ["N", 0.8285, 0.4966, 0.0158], ["N", 0.998, 0.8339, 0.0146], ["N", 0.9981, 0.3391, 0.0126], ["Ga", 0.167, 0.6638, 0.0572], ["Ga", 0.3367, 0.0038, 0.0558], ["Ga", 0.1668, 0.1672, 0.054], ["Ga", 0.3337, 0.5006, 0.0544], ["Ga", 0.5014, 0.8341, 0.0554], ["Ga", 0.498, 0.3332, 0.0549], ["Ga", 0.664, 0.6667, 0.0558], ["Ga", 0.8339, 0.0014, 0.0545], ["Ga", 0.6674, 0.1666, 0.0567], ["Ga", 0.8328, 0.4978, 0.0572], ["Ga", 0.9988, 0.8352, 0.0574], ["Ga", 0.9996, 0.3333, 0.0547], ["N", 0.0, 0.5, 0.0697], ["N", 0.1667, 0.8333, 0.0697], ["N", 0.0, 0.0, 0.0697], ["N", 0.1667, 0.3333, 0.0697], ["N", 0.3333, 0.6667, 0.0697], ["N", 0.3333, 0.1667, 0.0697], ["N", 0.5, 0.5, 0.0697], ["N", 0.6667, 0.8333, 0.0697], ["N", 0.5, 0.0, 0.0697], ["N", 0.6667, 0.3333, 0.0697], ["N", 0.8333, 0.6667, 0.0697], ["N", 0.8333, 0.1667, 0.0697], ["Ga", 0.0, 0.5, 0.1118], ["Ga", 0.1667, 0.8333, 0.1118], ["Ga", 0.0, 0.0, 0.1118], ["Ga", 0.1667, 0.3333, 0.1118], ["Ga", 0.3333, 0.6667, 0.1118], ["Ga", 0.3333, 0.1667, 0.1118], ["Ga", 0.5, 0.5, 0.1118], ["Ga", 0.6667, 0.8333, 0.1118], ["Ga", 0.5, 0.0, 0.1118], ["Ga", 0.6667, 0.3333, 0.1118], ["Ga", 0.8333, 0.6667, 0.1118], ["Ga", 0.8333, 0.1667, 0.1118], ["N", 0.1667, 0.6667, 0.1255], ["N", 0.3333, 1.0, 0.1255], ["N", 0.1667, 0.1667, 0.1255], ["N", 0.3333, 0.5, 0.1255], ["N", 0.5, 0.8333, 0.1255], ["N", 0.5, 0.3333, 0.1255], ["N", 0.6667, 0.6667, 0.1255], ["N", 0.8333, 1.0, 0.1255], ["N", 0.6667, 0.1667, 0.1255], ["N", 0.8333, 0.5, 0.1255], ["N", 0.0, 0.8333, 0.1255], ["N", 1.0, 0.3333, 0.1255], ["Ga", 0.1667, 0.6667, 0.1677], ["Ga", 0.3333, 1.0, 0.1677], ["Ga", 0.1667, 0.1667, 0.1677], ["Ga", 0.3333, 0.5, 0.1677], ["Ga", 0.5, 0.8333, 0.1677], ["Ga", 0.5, 0.3333, 0.1677], ["Ga", 0.6667, 0.6667, 0.1677], ["Ga", 0.8333, 1.0, 0.1677], ["Ga", 0.6667, 0.1667, 0.1677], ["Ga", 0.8333, 0.5, 0.1677], ["Ga", 0.0, 0.8333, 0.1677], ["Ga", 1.0, 0.3333, 0.1677], ["N", 0.0, 0.5, 0.1814], ["N", 0.1667, 0.8333, 0.1814], ["N", 0.0, 0.0, 0.1814], ["N", 0.1667, 0.3333, 0.1814], ["N", 0.3333, 0.6667, 0.1814], ["N", 0.3333, 0.1667, 0.1814], ["N", 0.5, 0.5, 0.1814], ["N", 0.6667, 0.8333, 0.1814], ["N", 0.5, 0.0, 0.1814], ["N", 0.6667, 0.3333, 0.1814], ["N", 0.8333, 0.6667, 0.1814], ["N", 0.8333, 0.1667, 0.1814], ["Ga", 0.0, 0.5, 0.2235], ["Ga", 0.1667, 0.8333, 0.2235], ["Ga", 0.0, 0.0, 0.2235], ["Ga", 0.1667, 0.3333, 0.2235], ["Ga", 0.3333, 0.6667, 0.2235], ["Ga", 0.3333, 0.1667, 0.2235], ["Ga", 0.5, 0.5, 0.2235], ["Ga", 0.6667, 0.8333, 0.2235], ["Ga", 0.5, 0.0, 0.2235], ["Ga", 0.6667, 0.3333, 0.2235], ["Ga", 0.8333, 0.6667, 0.2235], ["Ga", 0.8333, 0.1667, 0.2235], ["N", 0.1667, 0.6667, 0.2373], ["N", 0.3333, 1.0, 0.2373], ["N", 0.1667, 0.1667, 0.2373], ["N", 0.3333, 0.5, 0.2373], ["N", 0.5, 0.8333, 0.2373], ["N", 0.5, 0.3333, 0.2373], ["N", 0.6667, 0.6667, 0.2373], ["N", 0.8333, 1.0, 0.2373], ["N", 0.6667, 0.1667, 0.2373], ["N", 0.8333, 0.5, 0.2373], ["N", 0.0, 0.8333, 0.2373], ["N", 1.0, 0.3333, 0.2373], ["H", 0.3333, 1.0, 0.2593], ["H", 0.1667, 0.1667, 0.2593], ["H", 0.3333, 0.5, 0.2593], ["H", 0.5, 0.8333, 0.2593], ["H", 0.6667, 0.6667, 0.2593], ["H", 0.6667, 0.1667, 0.2593], ["H", 0.8333, 0.5, 0.2593], ["H", 0.0, 0.8333, 0.2593], ["H", 1.0, 0.3333, 0.2593], ["O", 0.3355, 0.3658, 0.8028], ["O", 0.4068, 0.2188, 0.7293], ["La", 0.7693, 0.2714, 0.7896], ["O", 0.5212, 0.1174, 0.8056], ["La", 0.131, 0.957, 0.7377], ["O", 0.6856, 0.4313, 0.7984], ["O", 0.3348, 0.7286, 0.9622], ["O", 0.9427, 0.9152, 0.7888], ["O", 0.3582, 0.4608, 0.7013], ["O", 0.8853, 0.8201, 0.7214], ["O", 0.4035, 0.8898, 0.9048], ["La", 0.459, 0.2702, 0.7804], ["O", 0.1252, 0.1588, 0.8491], ["O", 0.5325, 0.0452, 0.9615], ["La", 0.5265, 0.3392, 0.9243], ["La", 0.8968, 0.169, 0.8604], ["O", 0.6679, 0.7989, 0.7105], ["La", 0.3236, 0.8976, 0.794], ["O", 0.8638, 0.6444, 0.6407], ["La", 0.3505, 0.3709, 0.8562], ["O", 0.3235, 0.681, 0.6429], ["O", 0.9989, 0.9607, 0.9584], ["B", 0.7443, 0.7539, 0.728], ["O", 0.8942, 0.4107, 0.7445], ["O", 0.5031, 0.8359, 0.7744], ["O", 0.1576, 0.0219, 0.6836], ["B", 0.0112, 0.3053, 0.6473], ["O", 0.8564, 0.1176, 0.7114], ["O", 0.2953, 0.5103, 0.747], ["B", 0.6557, 0.1844, 0.9521], ["O", 0.9961, 0.3108, 0.8122], ["B", 0.3166, 0.8444, 0.7172], ["La", 0.4803, 0.6209, 0.7827], ["B", 0.1634, 0.9981, 0.6533], ["O", 0.4956, 0.2777, 0.8723], ["O", 0.9706, 0.5073, 0.8038], ["La", 0.4864, 0.6723, 0.6738], ["La", 0.6402, 0.959, 0.9224], ["O", 0.6629, 0.9944, 0.8718], ["La", 0.522, 0.0907, 0.8589], ["O", 0.3223, 0.1437, 0.9557], ["La", 0.798, 0.744, 0.9275], ["O", 0.1726, 0.7685, 0.714], ["O", 0.789, 0.1842, 0.9606], ["La", 0.2749, 0.9026, 0.9407], ["O", 0.6601, 0.3094, 0.9637], ["O", 0.1484, 0.5496, 0.9089], ["O", 0.557, 0.2145, 0.6936], ["B", 0.2663, 0.6011, 0.8267], ["O", 0.996, 0.4188, 0.6519], ["O", 0.1612, 0.3516, 0.9592], ["O", 0.3666, 0.9437, 0.7384], ["La", 0.6516, 0.7782, 0.8576], ["La", 0.1135, 0.5749, 0.7539], ["B", 0.8295, 0.8932, 0.8052], ["O", 0.7603, 0.2732, 0.8468], ["O", 0.6107, 0.1999, 0.7423], ["La", 0.7354, 0.4764, 0.8546], ["O", 0.9001, 0.7062, 0.8391], ["O", 0.2774, 0.908, 0.8431], ["O", 0.0334, 0.9872, 0.6405], ["La", 0.1311, 0.6575, 0.6706], ["O", 0.9475, 0.2161, 0.908], ["O", 0.8706, 0.8973, 0.8903], ["La", 0.3768, 0.2796, 0.6799], ["O", 0.6502, 0.1928, 0.9211], ["La", 0.0538, 0.9194, 0.8584], ["O", 0.4818, 0.4839, 0.6459], ["La", 0.0933, 0.1674, 0.795], ["O", 0.8365, 0.112, 0.7623], ["O", 0.8491, 0.9887, 0.8264], ["O", 0.172, 0.87, 0.6444], ["La", 0.8606, 0.6629, 0.787], ["B", 0.0309, 0.4456, 0.818], ["La", 0.1081, 0.1685, 0.9282], ["O", 0.134, 0.5141, 0.8398], ["O", 0.0452, 0.1328, 0.7408], ["B", 0.5198, 0.2036, 0.7221], ["O", 0.689, 0.8375, 0.9594], ["B", 0.8078, 0.5201, 0.6558], ["O", 0.293, 0.1239, 0.6409], ["La", 0.3543, 0.5631, 0.9314], ["O", 0.2658, 0.6284, 0.7984], ["O", 0.5785, 0.7163, 0.9063], ["La", 0.8067, 0.3153, 0.7014], ["La", 0.9191, 0.4091, 0.9274], ["O", 0.574, 0.5458, 0.8487], ["O", 0.8872, 0.1739, 0.6444], ["O", 0.0949, 0.7679, 0.7702], ["La", 0.2164, 0.7243, 0.8768], ["O", 0.3798, 0.6551, 0.844], ["O", 0.1383, 0.3145, 0.6427], ["La", 0.8861, 0.9592, 0.6796], ["O", 0.6798, 0.658, 0.7492], ["O", 0.4035, 0.8164, 0.701], ["B", 0.2721, 0.4891, 0.718], ["O", 0.2418, 0.0704, 0.7818], ["O", 0.3198, 0.3542, 0.9075], ["B", 0.9176, 0.1235, 0.7388], ["O", 0.1721, 0.5122, 0.7053], ["O", 0.7628, 0.5188, 0.9081], ["O", 0.1266, 0.8528, 0.9024], ["O", 0.7098, 0.39, 0.6444], ["O", 0.7066, 0.7681, 0.8045], ["O", 0.9866, 0.5705, 0.964], ["La", 0.5998, 0.9602, 0.7368], ["O", 0.5199, 0.5065, 0.9581], ["O", 0.8619, 0.5307, 0.6826], ["O", 0.6871, 0.8388, 0.6457]]}, "definitions": "The barrier for holes is the channel's valence edge less the insulator's, and that for electrons is the insulator's conduction edge less the channel's. By our own rule, the glass's valence edge passes over one filled level for every 20 anions, which in oxides usually puts it 0.2 to 0.7 eV under the highest, and with nitrogen can put it further. Its conduction edge passes over up to as many empty levels that are spread over fewer than ten atoms.", "run_times": ["r²SCAN and HSE06 on the channel's crystal (4 atoms): 11 s on 16 vCPUs (Intel Xeon).", "melt, quench and vibrations of the glass with PET-MAD, 6 runs (100 atoms): 1,218 to 2,133 s each on 4 vCPUs (AMD EPYC, Intel Xeon).", "r²SCAN relaxation of the glass in the DFT code, 6 runs (100 atoms): 133 to 934 s each on 16 vCPUs (AMD EPYC, Intel Xeon).", "levels of the glass in the DFT code, once with HSE06 and twice with dielectric-dependent PBE0, 6 runs (100 atoms): 219 to 405 s each on 16 vCPUs (AMD EPYC, Intel Xeon).", "melt and quench of the insulator on the channel with PET-MAD, 10 runs (277 atoms): 961 to 1,580 s each on 16 vCPUs (AMD EPYC, Intel Xeon).", "r²SCAN relaxation of the stack in the DFT code, 10 runs (367 atoms): 563 to 1,688 s each on 16 vCPUs (Intel Xeon)."]}